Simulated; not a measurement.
{"series": "On YF₃(010), a reagent hands one CH₃ to one Y atom, and leaves with one of the surface's halogen atoms", "what_changes": "the reagent", "about": "These values are gathered from the members' own records, and the series may have further members that aren't given here. A pair of members is compared in the methods that have both. The methods disagree on it if two put it in opposite orders, each by more than any stated margin, and it's otherwise too close to tell if one is within that margin. Signs are counted likewise. A percentage is null where the mean size is within the margin. Agreement between methods doesn't show that they're right.", "quantities": [{"quantity": "the barrier from the lowest earlier minimum on the surface to the saddle, in eV", "methods_and_checks": ["A model of a step in thermal atomic layer etching. Materials and reagents are varied systematically, so this pair needn't be a known or workable etch. A star marks what is bound to the surface. Each gas is the one written molecule, though some would condense or form dimers, as those of Al and Ga do strongly. Plane-wave PAW DFT on slabs in the DFT code, with no zero-point terms. A learned potential proposed the structures, r²SCAN+rVV10 converged them, and any other method is a single point on those. This sort missed our check against the temperatures at which chlorosilanes begin to exchange Cl for F on fluoride powders, which tests only an order. Over 14 cases, the path's highest point over the free reagent in r²SCAN+rVV10 put 16 of 22 like pairs (73%) in the measured order, where the mark was 75% and chance gives 50%. No other reagent or sort of surface was tested. Si(CH₃)₄, which doesn't react, lay above SiCl₄ on 5 of the 5 fluorides that have both values, where the mark was 5 of 6. No single step's measured barrier was found. RPBE has no dispersion term, so can put a state that dispersion binds, as it does a large adsorbed molecule, far too high. The methods' agreement is therefore also counted without it. A search with twice the effort and another seed led DFT to a highest saddle or a product over 0.1 eV lower in 8 of 28 repeated cases (by up to 1.19 eV), and to another sort of outcome in 3. On bare oxides alone, it found a lower one in 4 of 7. "], "members": [{"member": "Al(CH₃)₃", "note": "F* + Al(CH₃)₃ → CH₃* + AlF(CH₃)₂. Al goes to a bridging F of the same Y atom. The Al–F bond is already made at the path's start, and its forming may have a barrier. In r²SCAN+rVV10 this path's own products lie 0.8 eV above the saddle. No path was converged up to one of its minima, so a higher saddle may lie there. Its own record lists a doubt. Its saddle is very loose, or another motion's.", "r²SCAN+rVV10": 1.21, "HSE06-D3(BJ)": 1.2, "rev-vdW-DF2": 1.06, "RPBE": 0.87, "ωB97M-V": 1.18}, {"member": "AlCl(CH₃)₂", "note": "F* + AlCl(CH₃)₂ → CH₃* + AlFCl(CH₃). Al goes to a bridging F of the same Y atom. The Al–F bond is already made at the path's start, and its forming may have a barrier. In r²SCAN+rVV10 this path's own products lie 1.1 eV above the saddle.", "r²SCAN+rVV10": 1.46, "HSE06-D3(BJ)": 1.5, "rev-vdW-DF2": 1.47, "RPBE": 1.54, "ωB97M-V": 1.51}, {"member": "Si(CH₃)₄", "note": "F* + Si(CH₃)₄ → CH₃* + SiF(CH₃)₃. Si goes to a bridging F of the same Y atom.", "r²SCAN+rVV10": 2.25, "HSE06-D3(BJ)": 2.29, "rev-vdW-DF2": 2.26, "RPBE": 2.66, "ωB97M-V": 2.26}], "agreement": {"margin": 0.03, "all methods but RPBE": {"on_each_member's_sign": {"agree": 3, "disagree": 0}, "on_each_pair's_order": {"agree": 3, "disagree": 0}}, "all methods": {"on_each_member's_sign": {"agree": 3, "disagree": 0}, "on_each_pair's_order": {"agree": 3, "disagree": 0}}, "HSE06-D3(BJ) against r²SCAN+rVV10": {"on_each_member's_sign": {"agree": 3, "disagree": 0}, "on_each_pair's_order": {"agree": 3, "disagree": 0}, "mean_difference": 0.0233, "mean_absolute_difference_as_percent_of_the_mean_size": 1.8, "mean_absolute_difference_in_changes_between_members_as_percent_of_their_mean_size": 4.8}, "rev-vdW-DF2 against r²SCAN+rVV10": {"on_each_member's_sign": {"agree": 3, "disagree": 0}, "on_each_pair's_order": {"agree": 3, "disagree": 0}, "mean_difference": -0.0433, "mean_absolute_difference_as_percent_of_the_mean_size": 3.5, "mean_absolute_difference_in_changes_between_members_as_percent_of_their_mean_size": 15.4}, "ωB97M-V against r²SCAN+rVV10": {"on_each_member's_sign": {"agree": 3, "disagree": 0}, "on_each_pair's_order": {"agree": 3, "disagree": 0}, "mean_difference": 0.01, "mean_absolute_difference_as_percent_of_the_mean_size": 1.8, "mean_absolute_difference_in_changes_between_members_as_percent_of_their_mean_size": 7.7}, "RPBE against r²SCAN+rVV10": {"on_each_member's_sign": {"agree": 3, "disagree": 0}, "on_each_pair's_order": {"agree": 3, "disagree": 0}, "mean_difference": 0.05, "mean_absolute_difference_as_percent_of_the_mean_size": 16.9, "mean_absolute_difference_in_changes_between_members_as_percent_of_their_mean_size": 72.1}}}, {"quantity": "the largest rise on the whole way from the reactants to the products, any desorption included, in eV", "methods_and_checks": ["A model of a step in thermal atomic layer etching. Materials and reagents are varied systematically, so this pair needn't be a known or workable etch. A star marks what is bound to the surface. Each gas is the one written molecule, though some would condense or form dimers, as those of Al and Ga do strongly. Plane-wave PAW DFT on slabs in the DFT code, with no zero-point terms. A learned potential proposed the structures, r²SCAN+rVV10 converged them, and any other method is a single point on those. This sort missed our check against the temperatures at which chlorosilanes begin to exchange Cl for F on fluoride powders, which tests only an order. Over 14 cases, the path's highest point over the free reagent in r²SCAN+rVV10 put 16 of 22 like pairs (73%) in the measured order, where the mark was 75% and chance gives 50%. No other reagent or sort of surface was tested. Si(CH₃)₄, which doesn't react, lay above SiCl₄ on 5 of the 5 fluorides that have both values, where the mark was 5 of 6. No single step's measured barrier was found. RPBE has no dispersion term, so can put a state that dispersion binds, as it does a large adsorbed molecule, far too high. The methods' agreement is therefore also counted without it. A search with twice the effort and another seed led DFT to a highest saddle or a product over 0.1 eV lower in 8 of 28 repeated cases (by up to 1.19 eV), and to another sort of outcome in 3. On bare oxides alone, it found a lower one in 4 of 7. "], "members": [{"member": "Al(CH₃)₃", "note": "F* + Al(CH₃)₃ → CH₃* + AlF(CH₃)₂. Al goes to a bridging F of the same Y atom. The Al–F bond is already made at the path's start, and its forming may have a barrier. In r²SCAN+rVV10 this path's own products lie 0.8 eV above the saddle. No path was converged up to one of its minima, so a higher saddle may lie there. Its own record lists a doubt.", "r²SCAN+rVV10": 2.04, "HSE06-D3(BJ)": 1.99, "rev-vdW-DF2": 1.7, "RPBE": 0.93, "ωB97M-V": 2.0}, {"member": "AlCl(CH₃)₂", "note": "F* + AlCl(CH₃)₂ → CH₃* + AlFCl(CH₃). Al goes to a bridging F of the same Y atom. The Al–F bond is already made at the path's start, and its forming may have a barrier. In r²SCAN+rVV10 this path's own products lie 1.1 eV above the saddle.", "r²SCAN+rVV10": 2.54, "HSE06-D3(BJ)": 2.53, "rev-vdW-DF2": 2.22, "RPBE": 1.54, "ωB97M-V": 2.52}, {"member": "Si(CH₃)₄", "note": "F* + Si(CH₃)₄ → CH₃* + SiF(CH₃)₃. Si goes to a bridging F of the same Y atom.", "r²SCAN+rVV10": 2.25, "HSE06-D3(BJ)": 2.29, "rev-vdW-DF2": 2.26, "RPBE": 3.12, "ωB97M-V": 2.26}], "agreement": {"margin": 0.03, "all methods but RPBE": {"on_each_member's_sign": {"agree": 3, "disagree": 0}, "on_each_pair's_order": {"agree": 2, "disagree": 1}}, "all methods": {"on_each_member's_sign": {"agree": 3, "disagree": 0}, "on_each_pair's_order": {"agree": 2, "disagree": 1}}, "HSE06-D3(BJ) against r²SCAN+rVV10": {"on_each_member's_sign": {"agree": 3, "disagree": 0}, "on_each_pair's_order": {"agree": 3, "disagree": 0}, "mean_difference": -0.00667, "mean_absolute_difference_as_percent_of_the_mean_size": 1.5, "mean_absolute_difference_in_changes_between_members_as_percent_of_their_mean_size": 18.0}, "rev-vdW-DF2 against r²SCAN+rVV10": {"on_each_member's_sign": {"agree": 3, "disagree": 0}, "on_each_pair's_order": {"agree": 2, "disagree": 1}, "mean_difference": -0.217, "mean_absolute_difference_as_percent_of_the_mean_size": 9.8, "mean_absolute_difference_in_changes_between_members_as_percent_of_their_mean_size": 70.0}, "ωB97M-V against r²SCAN+rVV10": {"on_each_member's_sign": {"agree": 3, "disagree": 0}, "on_each_pair's_order": {"agree": 3, "disagree": 0}, "mean_difference": -0.0167, "mean_absolute_difference_as_percent_of_the_mean_size": 1.0, "mean_absolute_difference_in_changes_between_members_as_percent_of_their_mean_size": 10.0}, "RPBE against r²SCAN+rVV10": {"on_each_member's_sign": {"agree": 3, "disagree": 0}, "on_each_pair's_order": {"agree": 2, "disagree": 1}, "mean_difference": -0.413, "mean_absolute_difference_as_percent_of_the_mean_size": 43.6, "mean_absolute_difference_in_changes_between_members_as_percent_of_their_mean_size": 396.0}}}, {"quantity": "the saddle's energy from the gas, in eV", "methods_and_checks": ["A model of a step in thermal atomic layer etching. Materials and reagents are varied systematically, so this pair needn't be a known or workable etch. A star marks what is bound to the surface. Each gas is the one written molecule, though some would condense or form dimers, as those of Al and Ga do strongly. Plane-wave PAW DFT on slabs in the DFT code, with no zero-point terms. A learned potential proposed the structures, r²SCAN+rVV10 converged them, and any other method is a single point on those. This sort missed our check against the temperatures at which chlorosilanes begin to exchange Cl for F on fluoride powders, which tests only an order. Over 14 cases, the path's highest point over the free reagent in r²SCAN+rVV10 put 16 of 22 like pairs (73%) in the measured order, where the mark was 75% and chance gives 50%. No other reagent or sort of surface was tested. Si(CH₃)₄, which doesn't react, lay above SiCl₄ on 5 of the 5 fluorides that have both values, where the mark was 5 of 6. No single step's measured barrier was found. RPBE has no dispersion term, so can put a state that dispersion binds, as it does a large adsorbed molecule, far too high. The methods' agreement is therefore also counted without it. A search with twice the effort and another seed led DFT to a highest saddle or a product over 0.1 eV lower in 8 of 28 repeated cases (by up to 1.19 eV), and to another sort of outcome in 3. On bare oxides alone, it found a lower one in 4 of 7. "], "members": [{"member": "Al(CH₃)₃", "note": "F* + Al(CH₃)₃ → CH₃* + AlF(CH₃)₂. Al goes to a bridging F of the same Y atom. The Al–F bond is already made at the path's start, and its forming may have a barrier. In r²SCAN+rVV10 this path's own products lie 0.8 eV above the saddle. No path was converged up to one of its minima, so a higher saddle may lie there. Its own record lists a doubt. Its saddle is very loose, or another motion's.", "r²SCAN+rVV10": -0.04, "HSE06-D3(BJ)": -0.03, "rev-vdW-DF2": 0.12, "RPBE": 0.93, "ωB97M-V": -0.02}, {"member": "AlCl(CH₃)₂", "note": "F* + AlCl(CH₃)₂ → CH₃* + AlFCl(CH₃). Al goes to a bridging F of the same Y atom. The Al–F bond is already made at the path's start, and its forming may have a barrier. In r²SCAN+rVV10 this path's own products lie 1.1 eV above the saddle.", "r²SCAN+rVV10": -0.13, "HSE06-D3(BJ)": -0.1, "rev-vdW-DF2": 0.18, "RPBE": 1.2, "ωB97M-V": -0.05}, {"member": "Si(CH₃)₄", "note": "F* + Si(CH₃)₄ → CH₃* + SiF(CH₃)₃. Si goes to a bridging F of the same Y atom.", "r²SCAN+rVV10": 1.81, "HSE06-D3(BJ)": 1.8, "rev-vdW-DF2": 1.96, "RPBE": 3.12, "ωB97M-V": 1.81}], "agreement": {"margin": 0.03, "all methods but RPBE": {"on_each_member's_sign": {"agree": 1, "disagree": 2}, "on_each_pair's_order": {"agree": 2, "disagree": 1}}, "all methods": {"on_each_member's_sign": {"agree": 1, "disagree": 2}, "on_each_pair's_order": {"agree": 2, "disagree": 1}}, "HSE06-D3(BJ) against r²SCAN+rVV10": {"on_each_member's_sign": {"agree": 2, "disagree": 0, "too_close_to_tell": 1}, "on_each_pair's_order": {"agree": 3, "disagree": 0}, "mean_difference": 0.01, "mean_absolute_difference_as_percent_of_the_mean_size": 2.5, "mean_absolute_difference_in_changes_between_members_as_percent_of_their_mean_size": 2.1}, "rev-vdW-DF2 against r²SCAN+rVV10": {"on_each_member's_sign": {"agree": 1, "disagree": 2}, "on_each_pair's_order": {"agree": 2, "disagree": 1}, "mean_difference": 0.207, "mean_absolute_difference_as_percent_of_the_mean_size": 31.3, "mean_absolute_difference_in_changes_between_members_as_percent_of_their_mean_size": 8.2}, "ωB97M-V against r²SCAN+rVV10": {"on_each_member's_sign": {"agree": 2, "disagree": 0, "too_close_to_tell": 1}, "on_each_pair's_order": {"agree": 2, "disagree": 0, "too_close_to_tell": 1}, "mean_difference": 0.0333, "mean_absolute_difference_as_percent_of_the_mean_size": 5.1, "mean_absolute_difference_in_changes_between_members_as_percent_of_their_mean_size": 4.1}, "RPBE against r²SCAN+rVV10": {"on_each_member's_sign": {"agree": 1, "disagree": 2}, "on_each_pair's_order": {"agree": 2, "disagree": 1}, "mean_difference": 1.2, "mean_absolute_difference_as_percent_of_the_mean_size": 182.3, "mean_absolute_difference_in_changes_between_members_as_percent_of_their_mean_size": 18.6}}}, {"quantity": "the adsorption energy, in eV", "methods_and_checks": ["A model of a step in thermal atomic layer etching. Materials and reagents are varied systematically, so this pair needn't be a known or workable etch. A star marks what is bound to the surface. Each gas is the one written molecule, though some would condense or form dimers, as those of Al and Ga do strongly. Plane-wave PAW DFT on slabs in the DFT code, with no zero-point terms. A learned potential proposed the structures, r²SCAN+rVV10 converged them, and any other method is a single point on those. This sort missed our check against the temperatures at which chlorosilanes begin to exchange Cl for F on fluoride powders, which tests only an order. Over 14 cases, the path's highest point over the free reagent in r²SCAN+rVV10 put 16 of 22 like pairs (73%) in the measured order, where the mark was 75% and chance gives 50%. No other reagent or sort of surface was tested. Si(CH₃)₄, which doesn't react, lay above SiCl₄ on 5 of the 5 fluorides that have both values, where the mark was 5 of 6. No single step's measured barrier was found. RPBE has no dispersion term, so can put a state that dispersion binds, as it does a large adsorbed molecule, far too high. The methods' agreement is therefore also counted without it. A search with twice the effort and another seed led DFT to a highest saddle or a product over 0.1 eV lower in 8 of 28 repeated cases (by up to 1.19 eV), and to another sort of outcome in 3. On bare oxides alone, it found a lower one in 4 of 7. "], "members": [{"member": "Al(CH₃)₃", "note": "F* + Al(CH₃)₃ → CH₃* + AlF(CH₃)₂. The gas is bound as an adduct, by its Al to the surface's F. Its own record lists a doubt.", "r²SCAN+rVV10": -1.24, "HSE06-D3(BJ)": -1.23, "rev-vdW-DF2": -0.93, "RPBE": 0.07, "ωB97M-V": -1.2}, {"member": "AlCl(CH₃)₂", "note": "F* + AlCl(CH₃)₂ → CH₃* + AlFCl(CH₃). The gas is bound as an adduct, by its Al to the surface's F.", "r²SCAN+rVV10": -1.59, "HSE06-D3(BJ)": -1.6, "rev-vdW-DF2": -1.29, "RPBE": -0.35, "ωB97M-V": -1.56}, {"member": "Si(CH₃)₄", "note": "F* + Si(CH₃)₄ → CH₃* + SiF(CH₃)₃.", "r²SCAN+rVV10": -0.44, "HSE06-D3(BJ)": -0.48, "rev-vdW-DF2": -0.3, "RPBE": 0.46, "ωB97M-V": -0.45}], "agreement": {"margin": 0.03, "all methods but RPBE": {"on_each_member's_sign": {"agree": 3, "disagree": 0}, "on_each_pair's_order": {"agree": 3, "disagree": 0}}, "all methods": {"on_each_member's_sign": {"agree": 1, "disagree": 2}, "on_each_pair's_order": {"agree": 3, "disagree": 0}}, "HSE06-D3(BJ) against r²SCAN+rVV10": {"on_each_member's_sign": {"agree": 3, "disagree": 0}, "on_each_pair's_order": {"agree": 3, "disagree": 0}, "mean_difference": -0.0133, "mean_absolute_difference_as_percent_of_the_mean_size": 1.8, "mean_absolute_difference_in_changes_between_members_as_percent_of_their_mean_size": 4.3}, "rev-vdW-DF2 against r²SCAN+rVV10": {"on_each_member's_sign": {"agree": 3, "disagree": 0}, "on_each_pair's_order": {"agree": 3, "disagree": 0}, "mean_difference": 0.25, "mean_absolute_difference_as_percent_of_the_mean_size": 22.9, "mean_absolute_difference_in_changes_between_members_as_percent_of_their_mean_size": 14.8}, "ωB97M-V against r²SCAN+rVV10": {"on_each_member's_sign": {"agree": 3, "disagree": 0}, "on_each_pair's_order": {"agree": 3, "disagree": 0}, "mean_difference": 0.02, "mean_absolute_difference_as_percent_of_the_mean_size": 2.4, "mean_absolute_difference_in_changes_between_members_as_percent_of_their_mean_size": 4.3}, "RPBE against r²SCAN+rVV10": {"on_each_member's_sign": {"agree": 1, "disagree": 2}, "on_each_pair's_order": {"agree": 3, "disagree": 0}, "mean_difference": 1.15, "mean_absolute_difference_as_percent_of_the_mean_size": 105.5, "mean_absolute_difference_in_changes_between_members_as_percent_of_their_mean_size": 35.7}}}, {"quantity": "the reaction energy, in eV", "methods_and_checks": ["A model of a step in thermal atomic layer etching. Materials and reagents are varied systematically, so this pair needn't be a known or workable etch. A star marks what is bound to the surface. Each gas is the one written molecule, though some would condense or form dimers, as those of Al and Ga do strongly. Plane-wave PAW DFT on slabs in the DFT code, with no zero-point terms. A learned potential proposed the structures, r²SCAN+rVV10 converged them, and any other method is a single point on those. This sort missed our check against the temperatures at which chlorosilanes begin to exchange Cl for F on fluoride powders, which tests only an order. Over 14 cases, the path's highest point over the free reagent in r²SCAN+rVV10 put 16 of 22 like pairs (73%) in the measured order, where the mark was 75% and chance gives 50%. No other reagent or sort of surface was tested. Si(CH₃)₄, which doesn't react, lay above SiCl₄ on 5 of the 5 fluorides that have both values, where the mark was 5 of 6. No single step's measured barrier was found. RPBE has no dispersion term, so can put a state that dispersion binds, as it does a large adsorbed molecule, far too high. The methods' agreement is therefore also counted without it. A search with twice the effort and another seed led DFT to a highest saddle or a product over 0.1 eV lower in 8 of 28 repeated cases (by up to 1.19 eV), and to another sort of outcome in 3. On bare oxides alone, it found a lower one in 4 of 7. "], "members": [{"member": "Al(CH₃)₃", "note": "F* + Al(CH₃)₃ → CH₃* + AlF(CH₃)₂. Its own record lists a doubt.", "r²SCAN+rVV10": 0.8, "HSE06-D3(BJ)": 0.77, "rev-vdW-DF2": 0.77, "RPBE": 0.9, "ωB97M-V": 0.8}, {"member": "AlCl(CH₃)₂", "note": "F* + AlCl(CH₃)₂ → CH₃* + AlFCl(CH₃).", "r²SCAN+rVV10": 0.95, "HSE06-D3(BJ)": 0.93, "rev-vdW-DF2": 0.93, "RPBE": 1.06, "ωB97M-V": 0.96}, {"member": "Si(CH₃)₄", "note": "F* + Si(CH₃)₄ → CH₃* + SiF(CH₃)₃.", "r²SCAN+rVV10": 1.27, "HSE06-D3(BJ)": 1.25, "rev-vdW-DF2": 1.28, "RPBE": 1.38, "ωB97M-V": 1.27}], "agreement": {"margin": 0.03, "all methods but RPBE": {"on_each_member's_sign": {"agree": 3, "disagree": 0}, "on_each_pair's_order": {"agree": 3, "disagree": 0}}, "all methods": {"on_each_member's_sign": {"agree": 3, "disagree": 0}, "on_each_pair's_order": {"agree": 3, "disagree": 0}}, "HSE06-D3(BJ) against r²SCAN+rVV10": {"on_each_member's_sign": {"agree": 3, "disagree": 0}, "on_each_pair's_order": {"agree": 3, "disagree": 0}, "mean_difference": -0.0233, "mean_absolute_difference_as_percent_of_the_mean_size": 2.3, "mean_absolute_difference_in_changes_between_members_as_percent_of_their_mean_size": 2.1}, "rev-vdW-DF2 against r²SCAN+rVV10": {"on_each_member's_sign": {"agree": 3, "disagree": 0}, "on_each_pair's_order": {"agree": 3, "disagree": 0}, "mean_difference": -0.0133, "mean_absolute_difference_as_percent_of_the_mean_size": 2.0, "mean_absolute_difference_in_changes_between_members_as_percent_of_their_mean_size": 8.5}, "ωB97M-V against r²SCAN+rVV10": {"on_each_member's_sign": {"agree": 3, "disagree": 0}, "on_each_pair's_order": {"agree": 3, "disagree": 0}, "mean_difference": 0.00333, "mean_absolute_difference_as_percent_of_the_mean_size": 0.3, "mean_absolute_difference_in_changes_between_members_as_percent_of_their_mean_size": 2.1}, "RPBE against r²SCAN+rVV10": {"on_each_member's_sign": {"agree": 3, "disagree": 0}, "on_each_pair's_order": {"agree": 3, "disagree": 0}, "mean_difference": 0.107, "mean_absolute_difference_as_percent_of_the_mean_size": 10.6, "mean_absolute_difference_in_changes_between_members_as_percent_of_their_mean_size": 2.1}}}]}